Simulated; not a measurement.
{"formula": "Ca2RhZn3Ge4", "space_group": "P-4m2", "property": "electric field gradients and quadrupole couplings", "method": {"name": "r²SCAN", "program": "dft", "known_error": "In our tests on 74 crystals, 83 quadrupole couplings of various elements lay typically 10% from the measured ones, and within 25% four times in five, though small ones can be far off."}, "caution": "Some of these results are doubtful; see the notes after them.", "values": {"sites": null}, "structure": {"cell": {"a": 4.195, "c": 10.611}, "sites": [["Ca", "2g", 0, 0.5, 0.2429], ["Rh", "1a", 0, 0, 0], ["Zn", "1b", 0.5, 0.5, 0], ["Zn", "2g", 0, 0.5, 0.6394], ["Ge", "1c", 0.5, 0.5, 0.5], ["Ge", "1d", 0, 0, 0.5], ["Ge", "2g", 0, 0.5, 0.8699]], "relaxed_in": "r²SCAN", "starting_structure": "a calculated one from the Alexandria database"}, "ground_state": {"method": "r²SCAN", "program": "dft", "energy_above_hull_meV_per_atom": 87, "magnetic_order": "none"}, "notes_on_the_results": {"notes": ["The gradients are for atoms at rest. Vzz is the tensor's principal value of largest size, in 10²¹ V/m², and η its asymmetry. C_Q is the size of eQVzz/h, for ⁶⁷Zn, which has spin 5/2 and Q = +122 mb (Stone, IAEA, INDC(NDS)-0833, 2021). A site's number counts its element's sites in the structure's order. None is given as a value, since a gradient at Zn didn't settle.", "The gradient at Zn1 didn't settle, since its Vzz of about +0.12 changes by 0.05 on a coarser mesh of k-points.", "At Zn2, Vzz = −2.72 along c (towards a neighbouring Ge) and η = 0.07, so ⁶⁷Zn has C_Q = 8.01 MHz and its highest NQR line at 2.40 MHz.", "Vzz at other sites: Ca −0.53, Rh −1.06, Ge1 −9.94, Ge2 −9.34, Ge3 −3.10.", "At another element's site that isn't called unsure, a coarser mesh of k-points may change the gradient by up to a quarter, or by 0.04 × 10²¹ V/m² where it is small."]}, "run_times": {"this_property": ["r²SCAN single point with electric field gradients (10 atoms, 2,250 k-points): 33 s on 16 vCPUs (AMD EPYC).", "r²SCAN single point with electric field gradients (10 atoms, 968 k-points): 45 s on 4 vCPUs (AMD EPYC).", "Together these used 12 vCPU-minutes."]}}